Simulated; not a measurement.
{"formula": "Cu2InBSe4", "space_group": "I-4", "property": "point defect", "of": {"defect": "Mg on In's site"}, "method": {"name": "HSE06 supercell at one k-point, with the atoms held where r²SCAN left them after a search in PBEsol, and corrected for its size", "program": "VASP 6.6.1, with our DFT code for the band gap and the permittivities, our DFT code for the step to the valence-band top, and pydefect 0.10.1 for the correction", "known_error": "Only two deep acceptors' levels were checked, which were 0.06 and 0.13 eV deeper than measured. Any check of this hybrid's levels against measurement, here or in the notes, used r²SCAN's step from the supercell's highest filled level to the valence-band top. None was repeated with the hybrid's own step, which is used here. That step is calculated in our DFT code, and is taken to be the same in VASP."}, "notes": ["Charges from +1 to −1 were calculated, in a supercell of 48 atoms whose images lie 10.3 Å apart. There, at one mean-value k-point, away from Γ, VASP relaxed eight defect structures with PBEsol, and then, with r²SCAN, the best at each charge that the defect held. A relaxation stops, often at its first step in the second functional, once it is predicted to gain under 4 meV more in the first or 8 meV in the second, and that gain is counted. One that runs out of steps may have up to 50 meV left. The size correction (after Kumagai and Oba) uses a static permittivity of 11.8.", "Only the nearest neighbours are listed, so longer bonds may be left out.", "The remaining notes are on the crystal's structure and ground state.", "r²SCAN puts Cu's and Ag's filled d levels too high, so such a compound's gap is typically 0.6 to 1.1 eV too narrow, and can close."], "caution": "Some of these results are doubtful; see the notes after them.", "structure": {"cell": {"a": 5.515, "c": 10.827}, "sites": [["Cu", "2a", 0, 0, 0], ["Cu", "2c", 0, 0.5, 0.25], ["In", "2b", 0, 0, 0.5], ["B", "2d", 0, 0.5, 0.75], ["Se", "8g", 0.2059, 0.2615, 0.8579]], "relaxed_in": "r²SCAN", "starting_structure": "a calculated one from the Open Quantum Materials Database"}, "values": {"host_band_gap_eV": 1.72, "stable_charges": [0, -1], "transition_levels": [{"charges": "0/-1", "above_valence_band_eV": null, "below_conduction_band_eV": null}]}, "ground_state": {"method": "r²SCAN", "program": "our DFT code", "energy_above_hull_meV_per_atom": 51, "magnetic_order": "none"}, "notes_on_the_results": {"notes": ["VASP then ran HSE06 on two of the defect's structures and on the perfect cell, with the atoms held. Those are the states that were stable in r²SCAN or might become so, and the hybrid hasn't tested any other charge. The valence-band top is the perfect cell's highest level, moved by HSE06's own step from its k-point to the true top, and the gap of 1.7 eV is HSE06's by our DFT code. The step from the perfect cell's highest filled level to the valence-band top is 0.19 eV, by two HSE06 runs in our DFT code on r²SCAN's structures: the perfect supercell at its one k-point, and the crystal's own cell on a k-mesh. Having only one k-point shifts that level, usually downwards through the exact exchange, and counting the step from it cancels that error.", "A carrier is widely spread in the hybrid. In so small a cell its exchange with itself and the size correction then make its level too deep, so that isn't settled. In our tests such acceptors came out 0.15 to 0.35 eV deeper than measured.", "As the Fermi level rises through the gap, the defect's charge goes from 0 to −1. (0/−1) isn't settled, and came out 0.17 eV above the valence-band top and 1.54 eV below the conduction-band bottom. No positive state was found to be stable in the gap.", "Counting from the valence-band top, the study from r²SCAN's energies, in the same gap, has (0/−1) shallow, about 0.087 eV from the valence-band top by a hydrogen-like model.", "At a charge of −1, it has 4 Se at 2.52 Å, where In had 4 Se at 2.59 Å. At a charge of 0, with one unpaired electron, it has 4 Se at 2.53 Å, where In had 4 Se at 2.59 Å.", "At a charge of 0 a carrier has a wide orbital, which in so small a cell gains up to 0.13 eV too much by exchange with itself, so it may be bound that much less."]}, "run_times": {"this_property": ["Our DFT code, r²SCAN single point (8 atoms, 4×4×4 k-mesh): 8 s on 4 vCPUs (AMD EPYC).", "Our DFT code, HSE06 single point with band energies (8 atoms, 5×5×5 k-mesh, bands at 2 k-points): 72 s on 16 vCPUs (AMD EPYC).", "Our DFT code, r²SCAN single point with band energies (8 atoms, 128 k-points, bands at 4 k-points): 11 s on 4 vCPUs (AMD EPYC).", "Our DFT code, r²SCAN DFPT Γ-point phonons, permittivity and Born charges with their ground state (8 atoms, 128 k-points, 432-point k-mesh for the density and further k-points of its own for the field's response): 2.2 min on 16 vCPUs (AMD EPYC).", "pydefect, finite-size charge corrections, 8 runs: 2 to 3 s each on 4 vCPUs, summing to 19 s.", "Our DFT code, HSE06 single point of the perfect supercell for the step to the valence-band top (48 atoms, 1 k-point): 17 s on 16 vCPUs (Intel Xeon).", "Our DFT code, HSE06 single point with band edges for the step to the valence-band top (8 atoms, 125 k-points): 37 s on 16 vCPUs (Intel Xeon).", "Its runs, timed or not, include those on the perfect crystal, and the semilocal search for the defect's structures."]}}